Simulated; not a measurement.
{"formula": "Ca5MgCu4", "space_group": "C2/m", "property": "electric field gradients and quadrupole couplings", "method": {"name": "r²SCAN", "program": "dft", "known_error": "In our tests on 74 crystals, 83 quadrupole couplings of various elements lay typically 10% from the measured ones, and within 25% four times in five, though small ones can be far off."}, "notes": ["The gradients are for atoms at rest. Vzz is the tensor's principal value of largest size. A coupling is the size of eQVzz/h, for the isotope's tabulated quadrupole moment Q (Stone, IAEA, INDC(NDS)-0833, 2021). A site's number counts its element's sites in the structure's order."], "caution": "Some of these results are doubtful; see the notes after them.", "structure": {"cell": {"a": 18.341, "b": 4.139, "c": 7.619, "beta": 111.92}, "sites": [["Ca", "2a", 0, 0, 0], ["Ca", "4i", 0.3086, 0, 0.9067], ["Ca", "4i", 0.353, 0, 0.4682], ["Mg", "2c", 0, 0, 0.5], ["Cu", "4i", 0.1235, 0, 0.8056], ["Cu", "4i", 0.4571, 0, 0.2546]], "relaxed_in": "r²SCAN", "starting_structure": "a calculated one from the Alexandria database"}, "values": {"sites": {"Ca1": {"Vzz_1e21_V_per_m2": 2.82, "asymmetry": 0.94, "isotope": "43Ca", "quadrupole_coupling_size_MHz": 2.78, "highest_NQR_line_MHz": 0.539}, "Ca2": {"Vzz_1e21_V_per_m2": 2.05, "asymmetry": 0.81, "isotope": "43Ca", "quadrupole_coupling_size_MHz": 2.03, "highest_NQR_line_MHz": 0.403}, "Ca3": {"Vzz_1e21_V_per_m2": 1.02, "asymmetry": 0.84, "isotope": "43Ca", "quadrupole_coupling_size_MHz": 1.01, "highest_NQR_line_MHz": 0.2}, "Mg": {"Vzz_1e21_V_per_m2": 1.96, "asymmetry": 0.56, "isotope": "25Mg", "quadrupole_coupling_size_MHz": 9.43, "highest_NQR_line_MHz": 2.69}, "Cu1": {"Vzz_1e21_V_per_m2": 2.77, "asymmetry": 0.53, "Vzz_axis": "at 88° to its shortest bond (to Cu)", "isotope": "63Cu", "quadrupole_coupling_size_MHz": 14.7, "highest_NQR_line_MHz": 7.72}, "Cu2": {"Vzz_1e21_V_per_m2": -2.43, "asymmetry": 0.98, "isotope": "63Cu", "quadrupole_coupling_size_MHz": 12.9, "highest_NQR_line_MHz": 7.42}}}, "ground_state": {"method": "r²SCAN", "program": "dft", "energy_above_hull_meV_per_atom": 60, "magnetic_order": "none"}, "notes_on_the_results": {"notes": ["By Löwdin's projections, Cu1's d orbitals hold 9.79 electrons, and dxy + dx²−y² − (dxz + dyz)/2 − dz² is 0.00, with z along the axis of Vzz; Cu2's d orbitals hold 9.81 electrons, and dxy + dx²−y² − (dxz + dyz)/2 − dz² is 0.00, with z along the axis of Vzz. These counts move charge from anions to cations, so they compare only between sites with like neighbours, and to about 0.03 electron. A positive imbalance makes Vzz more positive, but uneven p orbitals, which aren't counted, often outweigh it.", "At Ca1, Ca2, Ca3 and Mg, a coarser mesh of k-points may change the gradient by up to a quarter, or by 0.04 × 10²¹ V/m² where it is small.", "Where the asymmetry is near 1, Vzz's sign and axis say little."]}, "run_times": {"this_property": ["r²SCAN single point with electric field gradients, 2 runs (10 atoms): 26 s (800 k-points) and 42 s (1,620 k-points) on 16 vCPUs (AMD EPYC).", "r²SCAN single point (10 atoms, 405 k-points): 21 s on 16 vCPUs (AMD EPYC).", "Together these used 24 vCPU-minutes."]}}